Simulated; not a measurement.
{"fragment": "CH3N(CH2)CHC(CH2)O", "formula": "C5H8NO", "face": "NiSi(010)", "about": "Part of a network of reactions for the thermal atomic layer deposition of NiSi on itself. The slab was cut from the crystal at rev-vdW-DF2's lattice (a = 5.156, b = 3.364, c = 5.600 Å), and is 6.7 Å thick, with its lowest 40% of atoms held and Ni and Si outermost. In rev-vdW-DF2 its surface energy is 16% above that of the lowest face that was tried, (111), at chemical potentials midway between those of the film's equilibria with its two neighbouring solids. In rev-vdW-DF2's tests of this slab with Cl, CO and an adatom, a finer k-mesh than the energies' moved an energy of adsorption by up to 0.01 eV (0.9%), a wider cell (where the site was the same) by 0.05 eV (3.9%), and more held layers by 0.03 eV (2.3%), where the percentages are of those energies' mean size. Large adsorbates in the wide cell also shift the top atoms sideways, by up to 0.5 Å, which those tests don't cover. ", "method": "Plane-wave PAW DFT. rev-vdW-DF2 made the structures and vibrations, from starts that learned potentials proposed, and r²SCAN+rVV10, optB88-vdW and RPBE are single points on those structures. optB88-vdW is close kin to rev-vdW-DF2, so their agreement shows little, and RPBE has no dispersion, so it binds large fragments too weakly. A star marks what is adsorbed. Each fragment is alone in its cell on a clean face, where a film that grows is crowded and rough. Energies are electronic, with no zero-point energy unless they say so. The slab is Ni40Si40, with its lowest 32 atoms held, in a cell of 1.16 nm² by 25 Å, with a dipole correction. Its k-mesh is 2×2 shifted for structures and 3×3 shifted for energies, which are extrapolated from a Gaussian smearing of 0.2 eV. Each energy had a search for lower electronic states. rev-vdW-DF2's also tested for a magnet, and the other methods have spin only where it found one. Free molecules and solids were relaxed in rev-vdW-DF2 too, in cells and meshes of their own, and each method has one cutoff for them and the slab. Atoms count as bonded within 1.22 times the sum of their covalent radii plus 0.1 Å, and hollows of different stacking aren't told apart. Wavenumbers are with the slab held still, so by the reduced mass the stretch of a bond to one of its atoms is too low, by up to about half where that atom is much the lighter.", "search": "The learned potential PET-MAD relaxed 112 starts, which were made by docking it at random sites. It then tried 96 changes to the lowest. Another learned potential relaxed 144 more starts. DFT relaxed 5 of the proposed structures.", "known_errors": ["Against 9 binding energies of H, O and small molecules on Ru, Rh and Ir, derived from measurements, the mean absolute error was 0.33 eV (29% of the mean size) in rev-vdW-DF2, 0.49 (43%) in r²SCAN+rVV10, 0.33 (29%) in optB88-vdW and 0.29 (25%) in RPBE. In rev-vdW-DF2, all of them were too strong. RPBE's error is mostly that of NH₃ and two alkanes, which it binds too weakly or not at all. In rev-vdW-DF2, 7 differences between them of over 0.2 eV (0.61 on average) were 25% off, and 100% had the right sign. So rev-vdW-DF2 missed our pass mark (0.2 eV and 25%, with differences under 50% off and 85% right in sign). Trends between faces are barely tested. No measured case had a halogen, a precursor or a large ligand, or was on Mo or a compound.", "A random 75 early fragments were searched again, about three times as hard and from another seed. In rev-vdW-DF2 that found a state over 0.1 eV lower (3% of a mean formation energy) in 6 of them, by at most 0.8 eV. The larger ones among them had had about 50 to 65 starts on PET-MAD, where later ones have 112."], "first_starts_that_became_something_else_on_PET-MAD": {"cyclo[C(O)CH2CH2N(CH3)CH]*": 2, "cyclo[C(CH2)CHN(CH3)CH2O]*": 2, "cyclo[CH(C(CH2)(O))CH2N(CH3)]*": 1}, "formation_energy_eV": {"reaction": "5 CH4(g) + H2O(g) + NH3(g) → CH3N(CH2)CHC(CH2)O* + 8.5 H2(g)", "rev-vdW-DF2": 3.44, "r²SCAN+rVV10": 3.75, "optB88-vdW": 3.34, "RPBE": 5.94, "range": "2.60 eV, 63% of their mean size (0.41 eV without RPBE)", "signs": "agree"}, "in_rev-vdW-DF2": {"bonded": "C to 1 Si (×2); O to 1 Si", "bonds_to_the_slab_Å": {"C1–Si(s)": [1.95], "O5–Si(s)": [1.71], "C9–Si(s)": [1.96]}, "own_bonds_Å": {"C1–C4": 1.48, "C4–O5": 1.35, "C4–C6": 1.4, "C6–N8": 1.39, "N8–C9": 1.45, "N8–C12": 1.45}, "bader_charge_e": -1.74, "bader_charges_e": {"C1": -0.57, "C4": 0.55, "O5": -1.35, "C6": 0.31, "N8": -1.02, "C9": -0.25, "C12": 0.34}, "work_function_eV": {"clean": 5.01, "with_it": 4.24}, "largest_move_of_a_slab_atom_Å": 0.26, "poses_and_their_eV_above_it_on_the_structures_mesh": [["C to 1 Si (×2); O to 1 Si", 0.0], ["C to 1 Si (×2); O to 1 Si; C to 1 Ni; N to 1 Ni", 0.18], ["C to 1 Si (×2); O to 1 Si", 0.19], ["C to 1 Ni; O to 1 Si; C to 1 Si (×2)", 0.26], ["C to 1 Ni (×2); O to 1 Si; N to 1 Si; C to 1 Si", 0.31]], "structure_Å": "C1 0.00 0.00 1.87; H2 -0.92 0.44 2.30; H3 0.87 0.34 2.45; C4 -0.13 -1.48 1.89; O5 -1.36 -1.94 1.55; C6 0.84 -2.37 2.34; H7 1.73 -1.92 2.78; N8 0.62 -3.69 2.71; C9 -0.31 -4.49 1.93; H10 -0.25 -5.54 2.26; H11 -1.34 -4.15 2.04; C12 1.81 -4.43 3.12; H13 2.46 -3.78 3.72; H14 2.39 -4.79 2.23; H15 1.51 -5.30 3.72; Si(s) 0.29 0.70 0.07; Si(s) -2.04 -1.73 0.00; Si(s) 0.22 -4.35 0.05"}, "run_times": ["a search for a fragment's poses with the learned potential PET-MAD (95 atoms): 1,379 s on 16 vCPUs (Intel Xeon).", "relaxations with a learned potential, and not DFT (95 atoms): 32 s on one shared H100.", "rev-vdW-DF2 relaxation of a slab, 6 runs (80 to 95 atoms): 40 to 147 s each on 16 vCPUs (AMD EPYC, Intel Xeon).", "rev-vdW-DF2 single point on a slab, with a search for lower electronic states, 3 runs (80 to 95 atoms): 38 to 545 s each on 16 vCPUs (Intel Xeon).", "r²SCAN+rVV10 single point on a slab, with a search for lower electronic states, 2 runs (80 to 95 atoms): 349 to 477 s each on 16 vCPUs (Intel Xeon).", "optB88-vdW single point on a slab, with a search for lower electronic states, 2 runs (80 to 95 atoms): 35 to 69 s each on 16 vCPUs (AMD EPYC).", "RPBE single point on a slab, with a search for lower electronic states, 2 runs (80 to 95 atoms): 28 to 156 s each on 16 vCPUs (AMD EPYC, Intel Xeon).", "rev-vdW-DF2 force constants of an adsorbate by finite differences in the DFT code, 3 runs (95 atoms): 521 to 1,287 s each on 16 vCPUs (AMD EPYC)."]}